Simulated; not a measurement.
{"property": "formation energy and charge levels of a defect in a 2D semiconductor or insulator", "host": "monolayer PtSe₂ (1T)", "formula": "PtSe2", "defect": "the atoms of CH on a site of Se", "symbol": "CH_Se", "series": ["Groups on a site of Se, in monolayer PtSe₂, with what is put in changing", "Monolayers with CH on the site of an anion, with the host changing"], "method": "Plane-wave PAW DFT in our DFT code, on a free-standing monolayer that repeats only in its plane, with no symmetry and no vibrations. r²SCAN+rVV10 made 89 rough relaxations in a cell of 36 sites at one k-point, from different sites, remade bonds, random moves and net spins, and from the lowest neutral shapes among 120 relaxations in the learned potential PET-MAD and in another. r²SCAN+rVV10 relaxed the lowest few at each charge in the main cell of 75 sites at Γ, and HSE06, which has no dispersion here, relaxed the lowest few of those, and each charge's shape at the next. r²SCAN+rVV10 also tried HSE06's lowest. rev-vdW-DF2 relaxed only r²SCAN+rVV10's lowest, or failing that HSE06's. Each of these three functionals has its own lattice, which is held. Forces were brought under 0.025 eV/Å. The charges from −2 to +2 were tried. The screened hybrid is a single point on HSE06's structure. It is r²SCAN with a share of exact exchange that follows the sheet's calculated screening, from 6% at short range to 100% at long range. Spin–orbit coupling is only in the values that name it, which are single points with any moment along the normal. Each listed charge's lowest state in the main cell was tested by our DFT code's search for lower electronic states. A charged cell is corrected to a lone defect by our own form of the dielectric-slab correction (after Komsa and others, Phys. Rev. X 4, 031044), with r²SCAN+rVV10's static polarisabilities and the far atoms' potentials.", "lab_check_and_known_error": "This kind missed its lab check for levels, sites and ionisation energies, and passed it for the type of doping. The levels were measured by tunnelling in Mo and W dichalcogenides on substrates, while these sheets are free, and are themselves uncertain by 0.1 to 0.35 eV. With spin–orbit shifts added, HSE06's one-electron levels missed 21 measured depths by 0.30 eV on average (14% of the gap, against a mark of 10%), mostly by being shallower, and ordered 87% of clearly different pairs rightly. Its charge transition levels missed 12 by 0.29 eV (15%), the screened hybrid's by 0.27 (14%), and both ordered only 55% rightly. HSE06 had the measured type of doping in 24 of 26 cases, and the site, shape or spin in 10 of 14, some of them measured on thicker crystals, and two hosts' ionisation energies missed by 3% on average. Before doubtful measurements were set aside those were 25 of 29, 10 of 15 and, for three hosts, 6%. No formation energy was checked against a measurement. In r²SCAN+rVV10, and mostly in Mo and W dichalcogenides, a cell about twice as large moved formation energies and levels by 0.02 eV on average (under 1% of the mean energy or gap), though a shallow carrier's can move by 0.2. In that functional VASP repeated 49 formation energies to 0.02 eV on average (0.7% of their mean size), and 99 levels to under 0.01 eV (0.3% of the gap). In 59 cases from across this kind, a search with three times the starts found an HSE06 state that was over 0.1 eV lower (4% of a typical gap) at 10 of 195 charges, by up to 0.85 eV, though at none in a Mo or W dichalcogenide.", "definitions": "A defect counts as named while its guests stay near their sites and no other atom leaves its own by most of a bond. Other defects of the same atoms, such as swaps, weren't searched in full. Charge transition levels are thermodynamic, between the lowest shapes and spins found at each charge, and include the weakly screened energy of charging a sheet in vacuum. Of the band gaps, only the screened hybrid's and G₀W₀'s have that energy too, so a level just beyond another method's edge (a negative depth) can be inside a free sheet's gap. The screened hybrid's depths can be a few tenths of an eV too large, as its gap is mostly wider than G₀W₀'s and lacks spin–orbit coupling. A substrate or a dielectric would narrow the gap, and make donors and acceptors shallower. A carrier spreads over the cell if its mean weight on the outer half of the atoms is over 60% of that on all. A charge that is only such a carrier isn't counted, and a method that doesn't hold a charge has no value for its levels. A defect that is positive at mid-gap acts as a donor, and one that is negative as an acceptor, while a neutral one may still be a deep trap. There two charges are given where a level lies within 0.1 eV, and a neutral defect's spread carrier counts as given up. The screening length is 2π times the in-plane polarisability. One-electron levels are Kohn–Sham eigenvalues above that method's valence band, aligned by the far atoms with no charge correction. They're among the ten bands on either side of the last filled one, less those that spread over the cell. Without spin or spin–orbit coupling each holds two electrons. HSE06's solid reservoirs have r²SCAN+rVV10's cells, which are scaled to its own minimum unless they hold layers, chains or molecules. In a limit that is rich in one of the host's elements, the monolayer sets the other's, and no further compound is considered. A method in which the monolayer is unstable against its elements has no such limits. Heights count from the bent sheet, and nearest atoms are in Å from the defect's middle, with z along the normal. Moments are Hirshfeld's. A small v is a vacancy.", "notes": ["HSE06 suits metals poorly, so its formation energies that rest on metallic Pt are less sure, though the levels don't rest on that. In HSE06, r²SCAN+rVV10 and rev-vdW-DF2 that metal has a cohesion of about 4.9, 6.1 and 5.9 eV an atom.", "At the charge +2, r²SCAN+rVV10 didn't hold a further hole at the defect.", "At the charge -2, r²SCAN+rVV10 didn't hold a further electron at the defect.", "In HSE06 the charge +1 is stable over less than 0.15 eV, which is within the method's error."], "host_values": {"lattice_constants_Å": {"HSE06": [3.692], "r²SCAN+rVV10": [3.684], "rev-vdW-DF2": [3.719]}, "bonds_in_HSE06_Å": {"Pt–Se": [2.5]}, "band_gap_eV": {"HSE06": 1.98, "screened hybrid": 2.47, "r²SCAN+rVV10": 1.57, "rev-vdW-DF2": 1.3, "r²SCAN+rVV10 with spin–orbit coupling": 1.4, "G₀W₀ from r²SCAN, on HSE06's structure": 2.35}, "valence_band_from_the_vacuum_eV": {"HSE06": -6.13, "screened hybrid": -6.44, "r²SCAN+rVV10": -5.95, "rev-vdW-DF2": -5.86, "r²SCAN+rVV10 with spin–orbit coupling": -5.75}, "static_screening_length_in_r²SCAN+rVV10_Å": 45.9, "formation_energy_eV_per_formula_unit": {"HSE06": -1.55, "r²SCAN+rVV10": -1.06, "rev-vdW-DF2": -0.88}}, "formation_energy_when_neutral_eV": {"from graphite, H₂ gas and solid Se (P3_121)": {"HSE06": 3.36, "r²SCAN+rVV10": 3.1, "rev-vdW-DF2": 2.94}, "on the two limits": "They are lower bounds, since a guest's own compounds with the host's elements may form first, which can raise them by several eV.", "Pt-rich, with C from graphite and H from H₂ gas": {"HSE06": 2.58, "r²SCAN+rVV10": 2.57, "rev-vdW-DF2": 2.5}, "Se-rich, with C from graphite and H from H₂ gas": {"HSE06": 3.36, "r²SCAN+rVV10": 3.1, "rev-vdW-DF2": 2.94}}, "charge_with_the_Fermi_level_at_mid_gap": {"HSE06": "-1", "screened hybrid": "-1", "r²SCAN+rVV10": "0 or -1", "rev-vdW-DF2": "0 or -1"}, "charges_stable_within_the_gap": {"HSE06": [1, 0, -1], "screened hybrid": [1, 0, -1]}, "charge_transition_levels": [{"transition": "(+1/0)", "from_the_vacuum_eV": {"HSE06": -6.11, "screened hybrid": -6.12, "r²SCAN+rVV10": -6.09, "rev-vdW-DF2": -6.02, "r²SCAN+rVV10 with spin–orbit coupling": -6.09}, "above_the_valence_band_eV": {"HSE06": 0.03, "screened hybrid": 0.32, "r²SCAN+rVV10": -0.14, "rev-vdW-DF2": -0.16, "r²SCAN+rVV10 with spin–orbit coupling": -0.34}, "below_the_conduction_band_eV": {"HSE06": 1.95, "screened hybrid": 2.15, "r²SCAN+rVV10": 1.71, "rev-vdW-DF2": 1.46, "r²SCAN+rVV10 with spin–orbit coupling": 1.73}}, {"transition": "(0/-1)", "from_the_vacuum_eV": {"HSE06": -5.39, "screened hybrid": -5.34, "r²SCAN+rVV10": -5.26, "rev-vdW-DF2": -5.24, "r²SCAN+rVV10 with spin–orbit coupling": -5.21}, "above_the_valence_band_eV": {"HSE06": 0.75, "screened hybrid": 1.1, "r²SCAN+rVV10": 0.69, "rev-vdW-DF2": 0.62, "r²SCAN+rVV10 with spin–orbit coupling": 0.54}, "below_the_conduction_band_eV": {"HSE06": 1.23, "screened hybrid": 1.37, "r²SCAN+rVV10": 0.89, "rev-vdW-DF2": 0.68, "r²SCAN+rVV10 with spin–orbit coupling": 0.85}}], "agreement_of_the_methods": "HSE06, r²SCAN+rVV10 and rev-vdW-DF2 agree on the sign of the formation energy from the elements, and span 0.42 eV, or 12% of the largest. HSE06, screened hybrid, r²SCAN+rVV10 and rev-vdW-DF2 agree on its charge at mid-gap, though a level lies close to there. From the vacuum, the 4 functionals' (+1/0) levels span 0.10 eV, or 5% of HSE06's gap. From the vacuum, the 4 functionals' (0/-1) levels span 0.15 eV, or 8% of HSE06's gap.", "states": [{"charge": 1, "method": "HSE06", "net_spin_μB": 0, "structure": "One C lies 0.37 Å inwards and 0.57 Å sideways from a site of Se, with 1 H at 1.10 Å and 2 Pt at 1.99 Å. From it, that site's other neighbours are 1 Pt at 2.88 Å. One H lies 0.72 Å outwards and 0.44 Å sideways from a site of Se, with 1 C at 1.10 Å.", "Bader_charges_e": ["C -0.24", "H +0.09"], "one_electron_levels_in_the_gap_eV": {"HSE06": ["0.95: empty, 51% on Se, 33% on Pt, 13% on C", "1.85: empty, 44% on Se, 34% on Pt, 18% on C"], "r²SCAN+rVV10 with spin–orbit coupling": ["0.33 (×2): empty"]}, "charge_correction_eV": 0.74, "nearest_atoms": ["C 0.05 -0.03 0.86", "H -0.05 0.03 1.95", "Pt -0.39 -1.74 -0.06", "Pt 1.31 1.21 -0.06", "Pt -2.28 1.31 -0.16", "Se 1.46 -0.84 -1.47", "Se 1.41 -2.90 1.25", "Se 3.22 0.23 1.25", "Se -2.29 -0.82 -1.43", "Se -0.43 2.39 -1.43", "Se 1.35 3.36 1.27", "Se -2.23 -2.85 1.27", "Se -4.04 0.26 1.23", "Se -2.25 3.37 1.23", "Pt 3.27 -1.89 -0.07"], "next_states_found": [{"higher_by_eV": {"HSE06": 0.15}, "net_spin_μB": 2, "structure": "One C lies 0.50 Å inwards from a site of Se, with 1 H at 1.09 Å and 3 Pt at 2.15 Å. One H lies 0.59 Å outwards from a site of Se, with 1 C at 1.09 Å."}]}, {"charge": 0, "method": "HSE06", "net_spin_μB": 1, "structure": "One C lies 0.53 Å inwards and 0.15 Å sideways from a site of Se, with 1 H at 1.09 Å and 3 Pt at 2.09 (×2) and 2.30 Å. One H lies 0.56 Å outwards and 0.05 Å sideways from a site of Se, with 1 C at 1.09 Å.", "largest_moments_μB": ["Se 0.27", "C 0.20"], "Bader_charges_e": ["C -0.30", "H +0.05"], "one_electron_levels_in_the_gap_eV": {"HSE06": ["0.72: down, empty, 59% on Se, 24% on Pt, 15% on C"], "r²SCAN+rVV10 with spin–orbit coupling": ["0.06: filled", "0.28: empty"]}, "nearest_atoms": ["C 0.04 -0.02 0.65", "H -0.04 0.02 1.74", "Pt -0.09 -1.95 -0.16", "Pt 1.64 1.05 -0.16", "Pt -1.82 1.05 -0.18", "Se 1.78 -1.03 -1.50", "Se -1.96 -1.03 -1.51", "Se -0.09 2.22 -1.51", "Se 3.50 0.05 1.20", "Se 1.71 -3.05 1.20", "Se -3.65 0.04 1.19", "Se -1.85 3.15 1.19", "Se 1.69 3.16 1.20", "Se -1.89 -3.05 1.20"]}, {"charge": -1, "method": "HSE06", "net_spin_μB": 0, "structure": "One C lies 0.59 Å inwards from a site of Se, with 1 H at 1.09 Å and 3 Pt at 2.14 Å. One H lies 0.50 Å outwards from a site of Se, with 1 C at 1.09 Å. The sheet bends by 0.2 Å across the cell.", "Bader_charges_e": ["C -0.30", "H +0.02"], "one_electron_levels_in_the_gap_eV": {"HSE06": ["0.22 (×2): filled, 73% on Se, 16% on Pt, 10% on C"], "r²SCAN+rVV10 with spin–orbit coupling": ["0.07 (×2): filled", "0.24 (×2): filled"]}, "charge_correction_eV": 0.73, "nearest_atoms": ["C 0.00 0.00 0.56", "H 0.00 0.00 1.65", "Pt 0.00 -2.00 -0.20", "Pt -1.73 1.00 -0.20", "Pt 1.73 1.00 -0.20", "Se 1.87 -1.08 -1.53", "Se 0.00 2.16 -1.53", "Se -1.87 -1.08 -1.53", "Se -1.78 3.10 1.17", "Se 1.80 -3.09 1.17", "Se 3.57 -0.01 1.17", "Se 1.78 3.10 1.17", "Se -1.80 -3.09 1.17", "Se -3.57 -0.01 1.17"]}], "lowest_neutral_shapes_of_the_search": [{"method": "r²SCAN+rVV10, roughly, in the small cell", "above_the_lowest_eV": 0.0, "net_spin_μB": 1, "structure": "One C lies 0.52 Å inwards and 0.11 Å sideways from a site of Se, with 1 H at 1.10 Å and 3 Pt at 2.10, 2.12 and 2.25 Å. One H lies 0.58 Å outwards and 0.09 Å sideways from a site of Se, with 1 C at 1.10 Å."}, {"method": "r²SCAN+rVV10, roughly, in the small cell", "above_the_lowest_eV": 1.16, "net_spin_μB": 1, "structure": "One Se lies 0.31 Å outwards and 1.01 Å sideways from a site of Se, with 1 C at 1.99 Å and 2 Pt at 2.46 and 2.53 Å. From it, that site's other neighbours are 1 Pt at 3.55 Å. One C lies 0.13 Å inwards and 0.90 Å sideways from a site of Se, with 1 H at 1.09 Å, 1 Se at 1.99 Å and 2 Pt at 2.12 Å. From it, that site's other neighbours are 1 Pt at 3.30 Å. One H lies 0.74 Å outwards and 0.25 Å sideways from a site of Se, with 1 C at 1.09 Å. Those two sites are 3.69 Å apart, in one plane of atoms."}, {"method": "r²SCAN+rVV10, roughly, in the small cell", "above_the_lowest_eV": 1.62, "net_spin_μB": 1, "structure": "One C lies 0.92 Å inwards and 0.07 Å sideways from a site of Se, with 3 Pt at 1.99 and 2.04 (×2) Å. One H lies 1.23 Å from the sheet's middle plane, bridging two atoms, with 1 Se at 1.61 Å and 1 Pt at 1.81 Å. Of the host's atoms, these have drawn apart: Pt–Se from 2.51 to 3.28 Å."}], "run_times": ["r²SCAN+rVV10 single point in our DFT code (36 atoms): 16 s on 4 vCPUs (AMD EPYC).", "r²SCAN+rVV10 rough relaxations of the search, up to eight in turn, in our DFT code, 17 runs (37 atoms): 30 to 1,497 s each on 4 vCPUs (AMD EPYC, Intel Xeon).", "relaxations with a learned potential, and not DFT (37 atoms): 7 s on one shared H100.", "relaxations with the learned potential PET-MAD, and not DFT (37 atoms): 125 s on 16 vCPUs (AMD EPYC).", "r²SCAN+rVV10 single point in our DFT code, 5 runs (75 to 76 atoms): 33 to 180 s each on 16 vCPUs (AMD EPYC, Intel Xeon).", "r²SCAN+rVV10 relaxation in our DFT code, 10 runs (76 atoms): 67 to 240 s each on 16 vCPUs (AMD EPYC, Intel Xeon).", "HSE06 single point in our DFT code (75 atoms): 195 s on 16 vCPUs (AMD EPYC).", "HSE06 relaxation in our DFT code, 4 runs (76 atoms): 128 to 632 s each on 16 vCPUs (AMD EPYC, Intel Xeon).", "HSE06 relaxation in our DFT code, 6 runs (76 atoms): 12 to 35 s each on one H200.", "HSE06 search for a lower electronic state in our DFT code, 3 runs (76 atoms): 35 to 43 s each on one H200.", "r²SCAN+rVV10 search for a lower electronic state in our DFT code, 4 runs (76 atoms): 165 to 312 s each on 16 vCPUs (AMD EPYC, Intel Xeon).", "screened hybrid single point in our DFT code (75 atoms): 23 s on one H200.", "screened hybrid single point with a search for a lower electronic state in our DFT code, 3 runs (76 atoms): 35 to 76 s each on one H200.", "rev-vdW-DF2 single point in our DFT code (75 atoms): 33 s on 16 vCPUs (AMD EPYC).", "rev-vdW-DF2 relaxation with a search for a lower electronic state in our DFT code, 3 runs (76 atoms): 47 to 147 s each on 16 vCPUs (AMD EPYC).", "r²SCAN+rVV10 spin–orbit single point in our DFT code (75 atoms): 12 s on one H100.", "r²SCAN+rVV10 spin–orbit single point with a search for a lower electronic state in our DFT code, 3 runs (76 atoms): 17 to 29 s each on one H200."]}